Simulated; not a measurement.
{"formula": "Tl3CrSb2Se6", "space_group": "C2/m", "property": "band gap", "method": {"name": "HSE06, without phonons or spin–orbit coupling, but for the values that name the coupling", "program": "dft", "known_error": "In our tests on 44 magnetic insulators of 3d metals, HSE06 missed the measured gap, mostly an edge of absorption, by 0.7 eV on average, and was usually too wide."}, "notes": ["The least direct gap is taken within one spin.", "HSE06's band edges were sought on its k-mesh, at points where the ground state's bands lie at or near their edges, and where its own levels pointed to a narrower gap. So a place that symmetry doesn't fix is usually taken from those bands, and is only rough.", "HSE06 can open a false gap in a magnetic chalcogenide, pnictide or intermetallic compound of V, Cr, Fe, Co or Ni that is really a metal, or make a real gap far too wide: in one of our tests three times the measured one.", "That is with the moments along c, and is only an estimate, since a magnet's band edges may be other states in the two methods.", "Coordinates of k are in the reciprocal axes of the conventional cell.", "The remaining notes are on the crystal's structure and ground state.", "r²SCAN+rVV10 can choose the wrong magnetic order, or give one to a crystal that really has none."], "caution": "The crystal's structure or ground state is in some doubt; see the notes after the results.", "structure": {"cell": {"a": 6.983, "b": 12.028, "c": 7.899, "beta": 106.85}, "sites": [["Tl", "2a", 0, 0, 0], ["Tl", "4g", 0, 0.324, 0], ["Cr", "2d", 0, 0.5, 0.5], ["Sb", "4h", 0, 0.1666, 0.5], ["Se", "4i", 0.266, 0, 0.7067], ["Se", "8j", 0.216, 0.3481, 0.6969]], "relaxed_in": "r²SCAN+rVV10", "starting_structure": "a calculated one from the Alexandria database"}, "values": {"band_gap_eV": 0.59, "gap_type": "indirect", "valence_top_at": "zone-boundary point k = (0, 1, 0)", "conduction_bottom_at": "zone-boundary point k = (0, 1, 0.5)", "least_direct_gap_eV": 0.86, "least_direct_gap_at": "near k = (0, 0.81, 0)", "band_gap_with_spin_orbit_eV": 0.54}, "ground_state": {"method": "r²SCAN+rVV10", "program": "dft", "energy_above_hull_meV_per_atom": 20, "band_gap_eV": 0.18, "band_gap_with_spin_orbit_eV": 0.12, "magnetic_order": "ferromagnetic", "kind_of_order_is_decided_in_this_method": false}, "notes_on_the_results": {"notes": ["Both edges belong to the majority spin.", "The gap with spin–orbit coupling is HSE06's, less the 0.05 eV that the coupling takes from the gap in r²SCAN+rVV10 on this structure.", "The coupling changes the ground state's gap by at most a third, and on average narrows its direct gaps by under a third of the least one, so the bands are taken not to be inverted by it.", "The remaining notes are on the crystal's structure and ground state.", "The magnetic order is undecided, since the lowest states are too close to rank with confidence.", "The gap depends on the order: in r²SCAN+rVV10 and on the same k-points, another state, with opposed spins and no net moment, has a gap that is 0.47 eV wider.", "Calculated moments can open a gap as narrow as this crystal's in one that is really a metal, as r²SCAN's do in TaSe₂, though a real gap may also be wider."]}, "run_times": {"this_property": ["HSE06 single point with band energies, 4 runs (12 atoms, 3×3×3 k-mesh, spin-polarised): from 88 s (bands at 12 k-points) to 1.9 min (bands at 17 k-points) on 16 vCPUs (Intel Xeon), summing to 6.8 min.", "PBEsol+U single point, 6 runs (12 atoms, 12 k-points, spin-polarised): 10 to 32 s each on 4 vCPUs (Intel Xeon), summing to 1.9 min.", "PBEsol+U search for the lowest filling of the orbitals (12 atoms, 12 k-points, spin-polarised, light settings): 2.7 min on 4 vCPUs (Intel Xeon).", "Together these used 2.1 vCPU-hours."]}}